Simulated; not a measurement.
{"step": "H2O* → OH* + H*", "covered_by": "(MeCp)*, 3 in the cell, or 1.9 a nm²", "abbreviations": {"MeCp": "methylcyclopentadienyl, C6H7"}, "face": "Ir(111)", "about": "Part of a network of reactions for the thermal atomic layer deposition of Ir on itself. The slab was cut from the crystal at rev-vdW-DF2's lattice (a = 3.859 Å), and is 11.1 Å thick, with its lowest 67% of atoms held. In rev-vdW-DF2's tests of this slab with Cl, CO and an adatom, a finer k-mesh than the energies' moved an energy of adsorption by up to 0.02 eV (1.0%), a wider cell (where the site was the same) by 0.05 eV (2.3%), and more held layers by 0.06 eV (2.9%), where the percentages are of those energies' mean size.", "method": "Plane-wave PAW DFT in our DFT code. rev-vdW-DF2 made the structures and vibrations, from starts that learned potentials proposed, and r²SCAN+rVV10, optB88-vdW and RPBE are single points on those structures. optB88-vdW is close kin to rev-vdW-DF2, so their agreement shows little. RPBE has no dispersion, so it binds large fragments too weakly, to the slab and to each other. A star marks what is adsorbed. Energies are electronic, with no zero-point energy unless they say so. PET-MAD ran with D3 dispersion. The slab is Ir150, with its lowest 100 atoms held, in a cell of 1.61 nm² by 27.5 Å, with a dipole correction. Its k-mesh is 2×2 shifted for structures and 3×3 shifted for energies, which are extrapolated from a Gaussian smearing of 0.2 eV. Each energy had a search for lower electronic states. rev-vdW-DF2's also tested for a magnet, and the other methods have spin only where it found one. In a bond or a structure the slab's atoms are marked (s) and the layer's (l), and z is from the slab's highest atom under the layer alone. Atoms count as bonded within 1.22 times the sum of their covalent radii plus 0.1 Å, and hollows of different stacking aren't told apart. Wavenumbers are with the slab held still, so by the reduced mass the stretch of a bond to one of its atoms is too low, by up to about half where that atom is much the lighter. The layer is held still too, so the stretch of a heavy atom's bond to one of its light atoms can be several times too low. The layer's copies are spectators, and whatever the equation names is added to them. Every structure has that same count, which stay whole on the slab but are arranged anew, and its energy is taken against the layer alone, as its own search arranged it, which needn't be the lowest way. What is added can squeeze the spectators into the rest of a small cell, which can cost more than on a wide face at this coverage. Only a metal atom that is added, bare or in a complex, may bond to spectators, and not if one of its ligands is their like. Any other bond to one counts as another species, and so as another step. Whether such a layer would form, or last at a process's temperature, isn't tested here. Each reactant and product is at its lowest found, in a cell of its own with the whole layer.", "the_layer_alone_in_rev-vdW-DF2": {"copies_by_their_bonds": {"C to 1 Ir (×5)": 3}}, "search": "The learned potential PET-MAD began 18 scans and 40 guesses with the bonds half made, tried tops in 64 further arrangements of the spectators, and refined the lowest. DFT tried 3 of its lowest paths, and a lower one may exist. Moves between sites, of the spectators too, are taken to be faster than the step.", "known_errors": ["Against 15 barriers of small molecules on Ru, Rh, Ir and NiAl, derived from measurements (three are those of functionals that match molecular beams, one of them RPBE), the mean absolute error was 0.41 eV (46% of the mean size) in rev-vdW-DF2, 0.50 (55%) in r²SCAN+rVV10, 0.35 (39%) in optB88-vdW and 0.16 (18%) in RPBE. On average rev-vdW-DF2 put the 7 from the gas 0.56 eV (77%) too low, the 5 splittings on the surface 0.29 eV (31%) too low and the 3 recombinations 0.28 eV (22%) too high. In rev-vdW-DF2, 29 differences between them of over 0.2 eV (0.87 on average) were 58% off, and 86% had the right sign. So rev-vdW-DF2 missed our pass mark (0.2 eV and 25%, with differences under 50% off and 85% right in sign). RPBE met it. Trends between faces are barely tested. No measured case had a halogen, a precursor or a large ligand, or was on Mo or a silicide.", "That check is of clean faces. Among spectators only two values were checked, water's binding among O on Ru and CO's barrier to burning among O on Rh (with 0.44 of a layer, against the measured 0.5), and the mean absolute error was 0.18 eV (20% of the mean size) in rev-vdW-DF2, 0.33 (37%) in r²SCAN+rVV10, 0.18 (21%) in optB88-vdW and 0.27 (30%) in RPBE. These are too few for a pass.", "A lower arrangement may exist. A fragment that is no step's reactant has seldom had such a start.", "Of 161 random states and tops on covered faces, a search twice as long from another seed found one lower by over 0.1 eV for 29 (18%), by 1.12 eV at most, and only a higher one for 25. It found one for 1 of the 2 that had none.", "In 14 random cases with no spin in the narrower cells, VASP's r²SCAN+rVV10 gave the saddles' heights over their two ends within 0.008 eV of this program's on average (1.0% of their mean size), and 0.04 eV at worst."], "outcome": "The top is a saddle that was converged on DFT's forces, with a negative curvature along its mode. DFT relaxations from its two sides gave the structures before and after it. Those could stop at 0.05 eV/Å, so either may be a shelf and no true minimum.", "top_above_the_reactants_eV": {"covered": {"rev-vdW-DF2": 0.7, "r²SCAN+rVV10": 0.67, "optB88-vdW": 0.75, "RPBE": 0.99, "range": "0.32 eV, 41% of their mean size (0.08 eV without RPBE)"}, "clean": {"rev-vdW-DF2": 0.79, "r²SCAN+rVV10": 0.86, "optB88-vdW": 0.81, "RPBE": 0.87}}, "top_above_the_free_molecule_eV": {"covered": {"rev-vdW-DF2": 0.27, "r²SCAN+rVV10": 0.17, "optB88-vdW": 0.28, "RPBE": 0.87, "range": "0.70 eV, 176% of their mean size (0.11 eV without RPBE)", "signs": "agree"}, "clean": {"rev-vdW-DF2": 0.26, "r²SCAN+rVV10": 0.16, "optB88-vdW": 0.28, "RPBE": 0.79}}, "top_above_the_products_eV": {"covered": {"rev-vdW-DF2": 0.59, "r²SCAN+rVV10": 0.69, "optB88-vdW": 0.63, "RPBE": 0.53, "range": "0.16 eV, 26% of their mean size (0.10 eV without RPBE)"}, "clean": {"rev-vdW-DF2": 0.56, "r²SCAN+rVV10": 0.68, "optB88-vdW": 0.57, "RPBE": 0.49}}, "reaction_energy_eV": {"covered": {"rev-vdW-DF2": 0.1, "r²SCAN+rVV10": -0.02, "optB88-vdW": 0.11, "RPBE": 0.45, "range": "0.47 eV, 276% of their mean size (0.13 eV without RPBE)", "signs": "too near zero to tell"}, "clean": {"rev-vdW-DF2": 0.23, "r²SCAN+rVV10": 0.18, "optB88-vdW": 0.23, "RPBE": 0.38}}, "rise_of_the_top_from_the_clean_face_eV": {"rev-vdW-DF2": 0.01, "r²SCAN+rVV10": 0.01, "optB88-vdW": 0.0, "RPBE": 0.08, "range": "0.08 eV, of values near zero (0.01 eV without RPBE)", "signs": "too near zero to tell"}, "rates": {"about": "By transition-state theory, at kT/h over the highest in free energy of the top and the two sides, with no tunnelling, diffusion or count of equivalent paths. Where two fragments meet, a constant is per site, and is to be multiplied by both coverages. The adsorbate's atoms vibrate harmonically on a rigid slab, with imaginary modes and those under 50 cm⁻¹ raised to that, which understates the entropy of what is loosely bound. They leave out the layer's own vibrations and the entropy of its arrangements.", "°C": [200, 300, 400], "forward": {"rev-vdW-DF2_zero_point_change_to_the_top_eV": -0.14, "rev-vdW-DF2_prefactor_over_the_top_at_300_°C_per_s": "1.2e+11", "log10_rate_constant_per_s": {"rev-vdW-DF2": [5.2, 6.2, 6.9], "r²SCAN+rVV10": [5.5, 6.4, 7.1], "optB88-vdW": [4.7, 5.7, 6.5], "RPBE": [2.1, 3.6, 4.7], "range": [3.4, 2.8, 2.4], "range_without_RPBE": [0.8, 0.7, 0.6]}}, "backward": {"rev-vdW-DF2_zero_point_change_to_the_top_eV": -0.06, "rev-vdW-DF2_prefactor_over_the_top_at_300_°C_per_s": "4.6e+12", "log10_rate_constant_per_s": {"rev-vdW-DF2": [7.0, 8.0, 8.7], "r²SCAN+rVV10": [6.0, 7.1, 8.0], "optB88-vdW": [6.6, 7.6, 8.4], "RPBE": [7.6, 8.5, 9.2], "range": [1.6, 1.4, 1.2], "range_without_RPBE": [1.0, 0.9, 0.7]}}, "from_the_gas": {"about": "Of an ideal gas that is trapped at every collision, and then either leaves or takes this step, on 15 sites a nm². It assumes a free way to where the path begins, which may be a ready hole in the layer, so the real chance may be orders of magnitude lower.", "collisions_per_site_and_s_at_10_Pa": [19000.0, 17000.0, 16000.0], "log10_chance_per_collision_if_the_way_in_is_free": {"rev-vdW-DF2": [-4.9, -4.5, -4.2], "r²SCAN+rVV10": [-3.8, -3.6, -3.5], "optB88-vdW": [-5.0, -4.6, -4.3], "RPBE": [-11.3, -9.8, -8.7], "range": [7.5, 6.2, 5.2], "range_without_RPBE": [1.2, 1.0, 0.8]}}}, "in_rev-vdW-DF2": {"apart": {"H2O*": "it lies clear of the slab", "H*": "H to 1 Ir", "OH*": "O to 1 Ir"}, "along_the_path": {"before": {"eV_against_the_top_on_the_structures_mesh": -0.63, "parting_O1–H2_Å": 0.98, "bonded": "no bond to the slab"}, "top": {"eV_against_the_top_on_the_structures_mesh": 0.0, "parting_O1–H2_Å": 1.43, "bonded": "O to 1 Ir; H to 1 Ir"}, "after": {"eV_against_the_top_on_the_structures_mesh": -0.4, "parting_O1–H2_Å": 2.6, "bonded": "O to 1 Ir; H to 1 Ir"}}, "at_the_top": {"bonds_to_the_slab_Å": {"O1–Ir(s)": [2.15], "H2–Ir(s)": [1.77]}, "own_bonds_Å": {"O1–H3": 0.98}, "bader_charge_e": -0.24, "bader_charges_e": {"O1": -0.98, "H2": 0.22, "H3": 0.52}, "work_function_eV": {"the_layer_alone": 4.01, "with_it": 4.04}, "wavenumbers_cm-1": "1006i 138 256 383 409 774 875 1067 3579", "to_the_nearest_spectators_Å": ["H2–H(l) 2.52", "O1–H(l) 2.69", "O1–H(l) 3.79"], "structure_Å": "O1 0.00 0.00 1.95; H2 -0.65 1.11 1.33; H3 0.86 0.36 2.24; Ir(s) 0.28 -0.35 -0.15; Ir(s) -1.09 1.97 -0.16; H(l) -1.75 3.10 2.41; H(l) 0.38 -2.64 2.34; H(l) -3.69 -0.19 2.80"}}, "notes": ["H2O* is bound differently on the clean face (O to 1 Ir), so the two faces' values are of unlike states.", "Some of the clean face's values are from a cell of another width."], "doubts": ["The barrier to getting through the layer from the gas has no estimate here, and may be what limits this step."], "run_times": ["a search for a fragment's layers with the learned potential PET-MAD (241 atoms): 2,875 s on 16 vCPUs (AMD EPYC).", "anneals by molecular dynamics, and relaxations with a learned potential, and not DFT (189 atoms): 151 s on one shared H100.", "relaxations with a learned potential, and not DFT (189 atoms): 2 s on one shared H100.", "rev-vdW-DF2 relaxation of a slab in our DFT code, 4 runs (189 atoms): 233 to 504 s each on 16 vCPUs (AMD EPYC).", "a run of our DFT code that needed more memory, 3 runs (189 to 192 atoms): 253 to 425 s each on 16 vCPUs (AMD EPYC, Intel Xeon).", "rev-vdW-DF2 single point on a slab in our DFT code, with a search for lower electronic states, 3 runs (189 to 192 atoms): 626 to 916 s each on 32 vCPUs (AMD EPYC).", "a search for a fragment's poses with the learned potential PET-MAD (153 atoms): 241 s on 16 vCPUs (AMD EPYC).", "a search for a step's saddles with the learned potential PET-MAD, 2 runs (153 to 192 atoms): 1,297 to 2,411 s each on 16 vCPUs (AMD EPYC).", "a search for a fragment's poses among spectators with the learned potential PET-MAD (192 atoms): 966 s on 16 vCPUs (Intel Xeon).", "rev-vdW-DF2 search for a saddle and its ends in our DFT code, with the learned potential PET-MAD choosing the steps (192 atoms): 3,708 s on 16 vCPUs (Intel Xeon).", "r²SCAN+rVV10 single point on a slab in our DFT code, with a search for lower electronic states, 2 runs (189 to 192 atoms): 792 to 1,980 s each on 16 vCPUs (AMD EPYC, Intel Xeon).", "optB88-vdW single point on a slab in our DFT code, with a search for lower electronic states, 2 runs (189 to 192 atoms): 238 to 470 s each on 16 vCPUs (AMD EPYC, Intel Xeon).", "RPBE single point on a slab in our DFT code, with a search for lower electronic states, 2 runs (189 to 192 atoms): 156 to 256 s each on 16 vCPUs (AMD EPYC).", "rev-vdW-DF2 single point on a slab in our DFT code, with a search for lower electronic states (189 atoms): 169 s on 16 vCPUs (AMD EPYC).", "rev-vdW-DF2 force constants of an adsorbate by finite differences in our DFT code (192 atoms): 1,020 s on 16 vCPUs (AMD EPYC)."]}